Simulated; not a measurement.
{"formula": "Ru4Zn3", "space_group": "I4/mmm", "property": "relaxed structure and formation energy", "method": {"name": "r²SCAN", "program": "dft", "known_error": "On alloys and other crystals with few anions or none in our tests, it missed measured formation enthalpies by 0.05 eV per atom and volumes by 1.5% on average. Its competing phases and elements may have used any of our builds. Put on one zero, their energies agreed within 0.13 meV per atom in nine of ten, but about one magnetic run in fifty ended in another state."}, "notes": ["A learned potential took the relaxation's first steps, and DFT finished it. No distortion of lower symmetry was looked for, except any that an order of spins or orbitals brings, so the crystal may be unstable against one.", "The hull is built from a list of measured and predicted phases of these elements, in the same method. Most of those were relaxed by a learned potential and then loosely by DFT, which in a few left the potential's cell as it was.", "In our tests the cohesive energies of 22 transition metals missed by 0.4 eV per atom on average, and a compound carries its elements' errors in proportion.", "The states at the Fermi level are averaged over about 0.1 eV.", "A label such as Ru1 counts that element's sites, in the structure's order.", "The formation energy is relative to hcp Ru and hcp Zn.", "Our list of phases has no other structure of this formula, so none was compared."], "values": {"formation_energy_eV_per_atom": -0.048, "energy_above_hull_meV_per_atom": 52, "cohesive_energy_eV_per_atom": 4.28, "band_gap_eV": 0.0, "states_at_fermi_level_per_eV_per_atom": 0.59, "unenhanced_sommerfeld_coefficient_mJ_per_K2_per_mol_of_atoms": 1.38, "density_g_per_cm3": 10.51, "volume_Å3_per_atom": 13.55, "magnetic_order": "none", "dimensions_of_bonding": 3, "is_polar": false, "nearest_neighbours_Å": {"Ru–Ru": 2.57, "Ru–Zn": 2.64}, "neighbours": {"Ru1": "8 Ru (4 at 2.57 and 4 at 2.79 Å) and 4 Zn at 2.64 Å [cuboctahedron]", "Ru2": "8 Ru (4 at 2.57 and 4 at 2.79 Å) and 4 Zn at 2.69 Å [cuboctahedron]", "Zn1": "8 Ru at 2.69 Å and 4 Zn at 2.79 Å [cuboctahedron]", "Zn2": "4 Ru at 2.64 Å and 8 Zn (4 at 2.64 and 4 at 2.79 Å) [cuboctahedron]"}, "lowest_mixture_of_other_formulas": [{"formula": "RuZn3", "space_group": "I4/mmm", "share_of_atoms": 0.571, "formation_energy_eV_per_atom": -0.175, "structure_is_from": "the Materials Project"}, {"formula": "Ru", "share_of_atoms": 0.429}], "energy_above_that_mixture_meV_per_atom": 52}, "structure": {"cell": {"a": 2.787, "c": 24.422}, "sites": [["Ru", "4e", 0, 0, 0.1423], ["Ru", "4e", 0, 0, 0.4252], ["Zn", "2a", 0, 0, 0], ["Zn", "4e", 0, 0, 0.286]], "relaxed_in": "r²SCAN", "before_relaxation": {"source": "a calculated one from the Alexandria database", "space_group": "I4/mmm", "cell": {"a": 2.808, "c": 24.938}, "sites": [["Ru", "4e", 0, 0, 0.1413], ["Ru", "4e", 0, 0, 0.426], ["Zn", "2a", 0, 0, 0], ["Zn", "4e", 0, 0, 0.2871]]}}, "notes_on_the_results": {"notes": ["No lower state came from starting with parallel or opposed spins. The first, coarse run had moments, which died in the relaxation."]}, "run_times": {"relaxation_and_ground_state": ["The learned potential PET-MAD, first guess at the structure, which DFT may not use (7 atoms): 9 s on 4 vCPUs (AMD EPYC).", "r²SCAN single point, 11 runs (7 atoms): from 6 s (392 k-points, light settings) to 16 s (324 k-points, spin-polarised, light settings) on 4 vCPUs (AMD EPYC), summing to 1.8 min.", "r²SCAN single point, 2 runs (14 atoms, spin-polarised, light settings): 10 s (200 k-points) and 10 s (196 k-points) on 16 vCPUs (AMD EPYC).", "r²SCAN relaxation, 2 runs (7 atoms, 400 k-points, spin-polarised, 9 steps): 12 to 13 s each on 16 vCPUs (AMD EPYC).", "r²SCAN single point with band energies (7 atoms, 484 k-points, bands at 230 k-points): 19 s on 4 vCPUs (AMD EPYC).", "Together these used 21 vCPU-minutes."]}}